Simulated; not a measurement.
{"formula": "K2NiCr2Se6", "space_group": "C2/m", "property": "band gap", "method": {"name": "HSE06, without phonons or spin–orbit coupling", "program": "dft", "known_error": "In our tests on 44 magnetic insulators of 3d metals, HSE06 missed the measured gap, mostly an edge of absorption, by 0.7 eV on average, and was usually too wide."}, "notes": ["Whether the gap is direct is judged in the zone of the magnetic cell, which is twice as large as the crystal's primitive cell and folds its bands.", "HSE06 can open a false gap in a magnetic chalcogenide, pnictide or intermetallic compound of V, Cr, Fe, Co or Ni that is really a metal, or make a real gap far too wide: in one of our tests three times the measured one.", "The remaining notes are on the crystal's structure and ground state.", "r²SCAN can choose the wrong magnetic order, or give one to a crystal that really has none."], "structure": {"cell": {"a": 6.388, "b": 10.992, "c": 7.941, "beta": 105.84}, "sites": [["K", "4g", 0, 0.1714, 0], ["Ni", "2c", 0, 0, 0.5], ["Cr", "4h", 0, 0.3338, 0.5], ["Se", "4i", 0.2596, 0, 0.3238], ["Se", "8j", 0.2202, 0.1596, 0.6728]], "relaxed_in": "r²SCAN", "starting_structure": "a calculated one from the Alexandria database"}, "values": {"band_gap_eV": 0.88, "gap_type": "indirect", "least_direct_gap_eV": 0.95}, "ground_state": {"method": "r²SCAN", "program": "dft", "energy_above_hull_meV_per_atom": 25, "band_gap_eV": 0.49, "magnetic_order": "antiferromagnetic"}, "run_times": {"this_property": ["HSE06 single point with band energies, 2 runs (22 atoms, 12 k-points, bands at 9 k-points, spin-polarised): 2.5 to 3.0 min each on 16 vCPUs (Intel Xeon).", "PBEsol+U single point, 6 runs (22 atoms, 6 k-points, spin-polarised): 14 to 24 s each on 4 vCPUs (Intel Xeon), summing to 1.9 min.", "PBEsol+U search for the lowest filling of the orbitals (22 atoms, 6 k-points, spin-polarised, light settings): 68 s on 4 vCPUs (Intel Xeon).", "Together these used 1.7 vCPU-hours."]}}